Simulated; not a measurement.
{"formula": "Li3CrF6", "space_group": "Pna2_1", "property": "magnetic ground state among collinear orders", "method": {"name": "r²SCAN+U (U = 1 eV on Cr)", "program": "dft", "known_error": "On oxides and halides with a U in our tests, it told rightly whether a magnet has a net moment or is an antiferromagnet in 158 of 184, missed measured ordered moments by 0.3 μB on average, and gave an order to 10 of 11 that really have none."}, "notes": ["The moments are spins alone, and a site's is that within a sphere whose radius is about 0.4 of its atom's shortest bond.", "In our tests on five chlorides and bromides, the gap in r²SCAN with a U was up to 1.5 eV too narrow. We have tested no fluoride, whose gap may be several eV too narrow."], "caution": "Some of these results are doubtful; see the notes after them.", "values": {"magnetic_order": "antiferromagnetic", "kind_of_order_is_decided_in_this_method": false, "net_moment_μB_per_formula_unit": 0.0, "site_moments_μB": {"Cr": [2.4, -2.4]}, "list_of_orders": [{"order": "spins opposed in half of the Cr–Cr pairs at 4.75 Å and half at 5.31 Å", "energy_meV_per_magnetic_atom": -0.1}, {"order": "the ground state's order (spins opposed in none of the Cr–Cr pairs at 4.75 Å and all at 5.31 Å)", "energy_meV_per_magnetic_atom": -0.1}, {"order": "spins opposed in half of the Cr–Cr pairs at 4.75 Å and all at 5.31 Å", "energy_meV_per_magnetic_atom": -0.1}, {"order": "spins opposed in all of the Cr–Cr pairs at 4.75 Å and all at 5.31 Å", "energy_meV_per_magnetic_atom": -0.1}, {"order": "parallel spins", "energy_meV_per_magnetic_atom": 0}]}, "structure": {"cell": {"a": 9.499, "b": 8.376, "c": 4.97}, "sites": [["Li", "4a", 0.1017, 0.0521, 0], ["Li", "4a", 0.1256, 0.6397, 0.4911], ["Li", "4a", 0.1491, 0.4492, 0.9968], ["Cr", "4a", 0.1286, 0.2606, 0.4975], ["F", "4a", 0.0101, 0.4167, 0.6733], ["F", "4a", 0.022, 0.2559, 0.1714], ["F", "4a", 0.0229, 0.0924, 0.6528], ["F", "4a", 0.23, 0.4398, 0.3513], ["F", "4a", 0.2397, 0.2666, 0.8167], ["F", "4a", 0.249, 0.1111, 0.3167]], "relaxed_in": "r²SCAN+U (U = 1 eV on Cr)", "starting_structure": "a calculated one from the Materials Cloud three-dimensional crystals database, as copied in the data set Massive Atomic Diversity"}, "ground_state": {"method": "r²SCAN+U", "program": "dft", "energy_above_hull_meV_per_atom": 0}, "notes_on_the_results": {"notes": ["By their coarse meshes of k-points, the list's energies can be several meV off.", "The lowest orders that were compared lie within 1 meV per magnetic atom of each other, so in this method the crystal would order only below about 10 K, if at all, unless other pairs of spins couple more strongly.", "The magnetic order is undecided, since the lowest states are too close to rank with confidence. One of them has a net moment of 1.5 μB per formula unit, and the values are for another. Spins are parallel out to 4.97 Å, and opposed in all of the Cr–Cr pairs at 5.31 Å and in all at 5.39 Å. The spins form alternating (010) layers, 4.2 Å apart.", "This is the lowest state found from 13 collinear starts. The list's distances and energies, per Cr, are from rougher runs with fewer k-points, on the structure relaxed from parallel spins. With the full k-points, and relaxed only where that promised a gain, this state lies 0.1 meV per Cr below parallel spins. In the rougher runs, an opposed order at −0.1 meV per Cr has a gap in r²SCAN+U that is 0.05 eV wider than parallel spins'. The list leaves out further states, from −0.1 up."]}}